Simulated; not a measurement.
{"formula": "Cu2FeAsO6", "space_group": "P1", "property": "relaxed structure and formation energy", "method": {"name": "r²SCAN+U (U = 2.5 eV on Fe)", "program": "dft", "known_error": "On oxides and halides with a U in our tests, it missed measured formation enthalpies by 0.03 eV per atom and volumes by 1% on average. Its competing phases and elements may have used one too. Put on one zero, their energies agreed within 0.13 meV per atom in nine of ten, but about one magnetic run in fifty ended in another state."}, "notes": ["A learned potential took the relaxation's first steps, and DFT finished it. No distortion of lower symmetry was looked for, except any that an order of spins or orbitals brings, so the crystal may be unstable against one.", "The hull is built from a list of measured and predicted phases of these elements, in the same method. Most of those were relaxed by a learned potential and then loosely by DFT, which in a few left the potential's cell as it was.", "The energies of the metals with a U, and of O₂, F₂ and Cl₂, each have a shift that is fitted to measured formation enthalpies.", "A label such as Cu1 counts that element's sites, in the structure's order.", "The formation energy is relative to fcc Cu, Fe's fitted energy, black As (not its usual form) and O₂'s fitted energy.", "Our list of phases has no other structure of this formula, so none was compared.", "r²SCAN binds monovalent Cu in oxides too weakly against divalent Cu and the metal, by about 0.1 eV for each Cu atom in our test against measurement. So it makes Cu₂O unstable against CuO and Cu, though the real one is stable.", "Its gap is called direct or indirect in the zone of the magnetic cell, which is twice as large as the crystal's primitive cell and folds its bands.", "r²SCAN+U can choose the wrong magnetic order, or give one to a crystal that really has none."], "caution": "Some of these results are doubtful; see the notes after them.", "structure": {"cell": {"a": 4.975, "b": 5.032, "c": 5.251, "alpha": 65.07, "beta": 62.46, "gamma": 60.73}, "sites": [["Cu", "1a", 0, 0, 0], ["Cu", "1a", 0.4921, 0.4928, 0.5268], ["Fe", "1a", 0.2091, 0.2179, 0.3807], ["As", "1a", 0.6939, 0.7022, 0.91], ["O", "1a", 0.0596, 0.7973, 0.7101], ["O", "1a", 0.3337, 0.5888, 0.1964], ["O", "1a", 0.423, 0.0446, 0.7225], ["O", "1a", 0.5984, 0.9301, 0.1666], ["O", "1a", 0.7968, 0.4544, 0.6879], ["O", "1a", 0.906, 0.3305, 0.1799]], "relaxed_in": "r²SCAN+U (U = 2.5 eV on Fe)", "before_relaxation": {"source": "a calculated one from the Alexandria database", "space_group": "R3", "cell": {"a": 5.078, "c": 13.654}, "sites": [["Cu", "3a", 0, 0, 0], ["Cu", "3a", 0, 0, 0.4881], ["Fe", "3a", 0, 0, 0.2047], ["As", "3a", 0, 0, 0.6954], ["O", "9b", 0.0021, 0.3746, 0.4318], ["O", "9b", 0.0482, 0.6797, 0.273]]}}, "values": {"formation_energy_eV_per_atom": -1.17, "energy_above_hull_meV_per_atom": 99, "band_gap_eV": 0.64, "gap_is_direct": false, "least_direct_gap_eV": 0.68, "density_g_per_cm3": 5.97, "volume_Å3_per_atom": 9.84, "magnetic_order": "antiferromagnetic", "kind_of_order_is_decided_in_this_method": true, "net_moment_μB_per_formula_unit": 0.0, "dimensions_of_bonding": 3, "is_polar": true, "nearest_neighbours_Å": {"As–O": 1.8, "Cu–O": 1.92, "Fe–O": 1.93}, "neighbours": {"Cu1": "6 O at 1.92 to 2.25 Å [CuO₆ octahedron, uneven bonds, angles 76 to 106°]", "Cu2": "6 O at 1.95 to 2.32 Å [CuO₆ octahedron, uneven bonds, angles 72 to 106°]", "Fe": "6 O at 1.93 to 2.30 Å [FeO₆ octahedron, uneven bonds, angles 74 to 101°]", "As": "6 O at 1.80 to 1.96 Å [AsO₆ octahedron, angles 79 to 99°]", "O1 and O3": "1 As at 1.81 to 1.82 Å, 2 Cu at 1.99 to 2.18 Å and 1 Fe at 2.16 to 2.30 Å", "O2 and O6": "1 As at 1.89 to 1.96 Å, 1 Fe at 1.96 Å and 2 Cu at 2.01 to 2.13 Å", "O4 and O5": "1 As at 1.80 to 1.88 Å, 2 Cu (1 at 1.92 to 1.95 and 1 at 2.25 to 2.32 Å) and 1 Fe at 1.93 to 2.10 Å"}, "shortest_distances_of_other_pairs_Å": {"Cu–Fe": 2.8, "Cu–Cu": 3.51}, "lowest_mixture_of_other_formulas": [{"formula": "Cu3(AsO4)2", "space_group": "P2_1/c", "share_of_atoms": 0.65, "formation_energy_eV_per_atom": -1.168, "structure_is_from": "the Materials Project"}, {"formula": "Fe2O3", "space_group": "R-3c", "share_of_atoms": 0.25, "formation_energy_eV_per_atom": -1.703, "structure_is_from": "the Materials Project"}, {"formula": "CuO", "space_group": "C2/c", "share_of_atoms": 0.1, "formation_energy_eV_per_atom": -0.845, "structure_is_from": "the Materials Project"}], "energy_above_that_mixture_meV_per_atom": 99}, "notes_on_the_results": {"notes": ["The crystal's relaxation began in space group R3 with 10 atoms in the primitive cell, and didn't keep that symmetry.", "Through its 6 O, Cu1 shares a face with 1 Fe, edges with 3 As, and corners with 6 Cu (Cu–O–Cu 120 to 132°) and 3 Fe. Through its 6 O, Cu2 shares a face with 1 As, edges with 3 Fe, and corners with 6 Cu (Cu–O–Cu 120 to 132°) and 3 As. Through its 6 O, Fe shares a face with 1 Cu, edges with 3 Cu, and corners with 3 Cu and 6 As. Through its 6 O, As shares a face with 1 Cu, edges with 3 Cu, and corners with 3 Cu and 6 Fe.", "Against the structure on which the magnetic orders were first compared, the lowest one's relaxation strains the crystal by up to 3.8% and shifts atoms by up to 0.11 Å.", "Occupations of the d shells' natural orbitals, out of 1 for each spin, with U = 2.5 eV on Fe: Fe, majority 1.00 × 3, 0.99 × 2 and minority 0.25, 0.24, 0.13, 0.10 × 2.", "The crystal has moments on Cu, which has no U, and in our tests on such compounds the gap in r²SCAN+U was typically a third of HSE06's."]}, "run_times": {"relaxation_and_ground_state": ["The learned potential PET-OMat, first guess at the structure, which DFT may not use (10 atoms): 11 s on 4 vCPUs (AMD EPYC).", "r²SCAN+U single point, 10 runs (10 atoms): from 12 s (320 k-points, light settings) to 28 s (400 k-points, spin-polarised, light settings) on 4 vCPUs (AMD EPYC), summing to 3.0 min.", "r²SCAN+U single point, 25 runs (spin-polarised): from 12 s (10 atoms, 6×6×6 k-mesh, light settings) to 56 s (40 atoms, 80 k-points, light settings) on 16 vCPUs (AMD EPYC), summing to 12 min.", "r²SCAN+U search for the lowest filling of the orbitals (10 atoms, 3×3×3 k-mesh, spin-polarised, light settings): 20 s on 4 vCPUs (AMD EPYC).", "r²SCAN+U relaxation, 5 runs (spin-polarised): from 23 s (10 atoms, 432 k-points, 6 steps) to 2.3 min (20 atoms, 200 k-points, 12 steps) on 16 vCPUs (AMD EPYC), summing to 6.3 min.", "r²SCAN+U single point (10 atoms, 320 k-points, spin-polarised, light settings): 3.4 min on 4 vCPUs (AMD EPYC).", "r²SCAN+U single point with band energies, 2 runs (20 atoms, 216 k-points, spin-polarised): 43 s (bands at 38 k-points) and 96 s (bands at 293 k-points) on 16 vCPUs (AMD EPYC).", "Together these used 6.0 vCPU-hours."]}}